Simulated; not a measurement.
{"formula": "CoNi3Zn", "space_group": "P2_1/m", "property": "magnetocrystalline anisotropy and orbital moments", "method": {"name": "r²SCAN with spin–orbit coupling, in the projected form, by second variation, summed by tetrahedra, without the spins' canting", "program": "dft", "known_error": "On 20 ferromagnetic metals in our tests, given their measured structures and orders, it had the measured easy direction for 16 and the anisotropy constant within a factor of two for 10, but another order can reverse its sign. r²SCAN has no unique form for spins that can tilt. On 60 random magnets with small cells, in the DFT code but with smearing, older PAW data and coarser k-meshes, the spin–orbit part in its multicollinear form, which we trust less, differed from the projected form's by a median of 21%, and had the other sign for 6."}, "notes": ["The anisotropy is for 0 K, and includes the dipolar energy. We haven't tested the orbital moments against measurements.", "An element's sites are numbered as they come in the structure.", "The remaining notes are on the crystal's structure and ground state.", "r²SCAN puts the magnetic metals Cr, Fe and Co too low in energy beside many of their compounds, so one that has been made can seem unstable, most of all where that element is among its competing phases.", "r²SCAN can give a metal moments that are too large, or that the real one lacks, and can choose the wrong order."], "caution": "Some of these results are doubtful; see the notes after them.", "values": {"anisotropy_constant_MJ_per_m3": 0.022, "anisotropy_energy_meV_per_magnetic_atom": 0.0026, "easy_axis": "b", "hard_axis": "[2 0 −3]", "direction_is_clear_of_the_k_point_error": false, "spin_magnetisation_T": 0.72, "orbital_moments_μB": {"spins along b": {"Co": 0.083, "Ni1": 0.042, "Ni2": 0.043, "Ni3": 0.039}, "spins along [1 0 0.44]": {"Co": 0.083, "Ni1": 0.038, "Ni2": 0.041, "Ni3": 0.035}}}, "structure": {"cell": {"a": 4.359, "b": 4.071, "c": 6.531, "beta": 108.35}, "sites": [["Co", "2e", 0.1325, 0.25, 0.089], ["Ni", "2e", 0.3366, 0.25, 0.4928], ["Ni", "2e", 0.5358, 0.25, 0.8975], ["Ni", "2e", 0.9286, 0.25, 0.7004], ["Zn", "2e", 0.7402, 0.25, 0.3005]], "relaxed_in": "r²SCAN", "starting_structure": "a calculated one from the Alexandria database"}, "ground_state": {"method": "r²SCAN", "program": "dft", "energy_above_hull_meV_per_atom": 74, "magnetic_order": "ferromagnetic"}, "notes_on_the_results": {"notes": ["Spin–orbit coupling is added to the collinear state by second variation. In r²SCAN the spin moments within atomic spheres are Co 1.98, Ni1 0.53, Ni2 0.62, Ni3 0.60, Zn −0.03 μB. The magnetic atoms are taken to be those of Co, Ni2 and Ni3.", "The easiest direction comes out as b. Spins along [1 0 0.44] cost 0.0026 meV per magnetic atom more, and along [2 0 −3], the hardest, 0.0303. The barrier between the first two is K = 0.0224 MJ/m³, to within about 0.0390 from the k-points and how they are summed. K is too near its error, so which direction is easier isn't settled.", "In meV per magnetic atom, the energy along [1 0 0.44] less that along b is made of −0.0045 from spin–orbit coupling in second variation with smearing, +0.0016 from removing the smearing and +0.0055 from the dipolar fields between the atoms (without a sample's shape). Half the change in each element's spin–orbit energy is Co −0.0196, Ni +0.0181, Zn −0.0028. That splits what two elements cause together equally between them, and would add up to the first part if second order were exact.", "Orbital moments are means over a site's atoms, projected on orthogonalised (Löwdin) atomic orbitals, in second variation, and positive where parallel to the atom's spin.", "The anisotropy field 2|K|/M would be 0.078 T and the hardness 0.23, but no field, magnetic hardness or energy product is given as a value, since K's sign isn't settled.", "The elements' parts nearly cancel, so second variation may be far off a self-consistent result.", "The dipolar part is summed over the spin density of the run without spin–orbit coupling. It leaves out each atom's field on itself, taking an atom to be all the points that lie nearest to it. With touching spheres as the atoms, it would be +0.0054 meV per magnetic atom, in place of +0.0055.", "In its projected form, r²SCAN sees the spin density only along the direction that is being tested, so a tilt of the spins away from that direction has no exchange field. Symmetry lets the spins cant when they lie along some of these directions. The projected form leaves out the energy of that canting, which can exceed the whole anisotropy, and reverse its sign.", "The finest k-mesh has 2,592 points. The directions' energies are summed on it by tetrahedra, which have no smearing but converge more slowly with the k-mesh. The density, the spin and orbital moments and the elements' shares have a Gaussian smearing of 0.1 eV. The PAW data and the cutoff, of 561 eV, are the defaults of the DFT code."]}, "run_times": {"this_property": ["r²SCAN single point (10 atoms, 324 k-points, spin-polarised): 27 s on 8 vCPUs (Intel Xeon).", "NumPy and SciPy, dipolar sum over the spin density: 3 s on 8 vCPUs (Intel Xeon).", "r²SCAN single point with force-theorem magnetic anisotropy, continued from the converged state (10 atoms, 324 k-points, 2,592-point k-mesh for the non-self-consistent bands, spin-polarised): 3.6 min on 8 vCPUs (Intel Xeon).", "Together these used 33 vCPU-minutes."]}}